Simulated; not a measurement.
{"formula": "SrCu2Ag", "space_group": "R3m", "property": "plasma frequency and Fermi velocity", "method": {"name": "r²SCAN", "program": "The DFT code and BoltzTraP2 26.3.1", "known_error": "In our tests on 28 metals, its plasma frequencies missed the measured ones by 13% in the median and were mostly too high, most of all in the magnets Fe and FeSn, at 1.7 and 2.6 times the measured."}, "notes": ["BoltzTraP2 interpolated the bands from 638 irreducible k-points. The sums over the Fermi surface are at 300 K, without spin–orbit coupling. The plasma frequency is Drude's, unscreened. All electrons are taken to have one mean free path λ, which isn't calculated. Correlations that make electrons heavier are left out."], "structure": {"cell": {"a": 4.315, "c": 16.045}, "sites": [["Sr", "3a", 0, 0, 0], ["Cu", "3a", 0, 0, 0.196], ["Cu", "3a", 0, 0, 0.5172], ["Ag", "3a", 0, 0, 0.8048]], "relaxed_in": "r²SCAN", "starting_structure": "a calculated one from the Alexandria database"}, "values": {"plasma_frequency_eV": 5.18, "rms_fermi_velocity_1e5_m_per_s": 8.02, "resistivity_times_mean_free_path_1e-16_ohm_m2": 15.9, "lowest_plasma_frequency_eV": 2.86, "highest_plasma_frequency_eV": 6.01, "resistivity_times_mean_free_path_along_best_axis_1e-16_ohm_m2": 12.3, "resistivity_times_mean_free_path_along_worst_axis_1e-16_ohm_m2": 37.8}, "ground_state": {"method": "r²SCAN", "program": "dft", "energy_above_hull_meV_per_atom": 92, "magnetic_order": "none"}, "notes_on_the_results": {"notes": ["The plasma frequency is 6.01 eV in the ab plane and 2.86 along c, with a root mean square of 5.18. On their own k-mesh, these sums have 0.34 states per eV and atom at the Fermi level.", "The resistivity times λ is 12.3 × 10⁻¹⁶ Ω m² in the ab plane and 37.8 along c, with a harmonic mean of 15.9."]}, "run_times": {"this_property": ["r²SCAN single point with band energies, 4 runs (4 atoms, 675 k-points): from 15 s (bands at 264 k-points) to 55 s (bands at 320 k-points) on 4 vCPUs, summing to 2.1 min.", "r²SCAN single point with band energies (4 atoms, 675 k-points, bands at 638 k-points): 17 s on 16 vCPUs (Intel Xeon).", "BoltzTraP2, band interpolation and Boltzmann transport, 3 runs (4 atoms, 3 bands): from 9 s (264 irreducible k-points) to 11 s (111 irreducible k-points) on 4 vCPUs (AMD EPYC), summing to 29 s.", "Together these used 15 vCPU-minutes."]}}